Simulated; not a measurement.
{"formula": "BaNiSe2", "space_group": "P4/nmm", "property": "band gap", "method": {"name": "HSE06, without phonons or spin–orbit coupling", "program": "dft", "known_error": "In our tests on 44 magnetic insulators of 3d metals, HSE06 missed the measured gap, mostly an edge of absorption, by 0.7 eV on average, and was usually too wide."}, "notes": ["Whether the gap is direct is judged in the zone of the magnetic cell, which is twice as large as the crystal's primitive cell and folds its bands.", "HSE06 can open a false gap in a magnetic chalcogenide, pnictide or intermetallic compound of V, Cr, Fe, Co or Ni that is really a metal, or make a real gap far too wide: in one of our tests three times the measured one.", "The remaining notes are on the crystal's structure and ground state.", "Without a U, r²SCAN can turn an insulating sulfide or selenide with moments into a metal, as r²SCAN did GaV₄S₈ in our tests, though most such metals had no gap in HSE06 either.", "r²SCAN can give a metal moments that are too large, or that the real one lacks, and can choose the wrong order."], "caution": "The crystal's structure or ground state is in some doubt; see the notes after the results.", "structure": {"origin_choice": 2, "cell": {"a": 4.659, "c": 9.276}, "sites": [["Ba", "2c", 0.25, 0.25, 0.3014], ["Ni", "2c", 0.25, 0.25, 0.9136], ["Se", "2a", 0.75, 0.25, 0], ["Se", "2c", 0.25, 0.25, 0.6538]], "relaxed_in": "r²SCAN", "starting_structure": "a calculated one from the Open Quantum Materials Database"}, "values": {"band_gap_eV": 0.36, "gap_type": "direct", "least_direct_gap_eV": 0.36}, "ground_state": {"method": "r²SCAN", "program": "dft", "energy_above_hull_meV_per_atom": 35, "band_gap_eV": 0.0, "magnetic_order": "antiferromagnetic"}, "notes_on_the_results": {"notes": ["The remaining notes are on the crystal's structure and ground state.", "In its magnetic order, a distortion strains the crystal by up to 0.3%, which is averaged out in the structure that is given."]}, "run_times": {"this_property": ["HSE06 single point with band energies, 2 runs (16 atoms, 32 k-points, spin-polarised): 70 s (bands at 4 k-points) and 74 s (bands at 5 k-points) on 16 vCPUs (AMD EPYC).", "HSE06 single point with band energies (16 atoms, 32 k-points, bands at 5 k-points, spin-polarised): 56 s on 32 vCPUs (AMD EPYC).", "PBEsol+U single point, 4 runs (16 atoms, 8 k-points, spin-polarised): 9 to 25 s each on 4 vCPUs (AMD EPYC), summing to 57 s.", "PBEsol+U search for the lowest filling of the orbitals (16 atoms, 8 k-points, spin-polarised, light settings): 59 s on 4 vCPUs (AMD EPYC).", "Together these used 76 vCPU-minutes."]}}